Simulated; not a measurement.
{"formula": "MgGa2SiAs4", "space_group": "I-42m", "property": "point defect", "of": {"defect": "interstitial H"}, "method": {"name": "HSE06 supercell at one k-point, with the atoms held where r²SCAN left them after a search in PBEsol, and corrected for its size", "program": "VASP 6.6.1, with our DFT code for the band gap and the permittivities, and pydefect 0.10.1 for the correction", "known_error": "Hydrogen's levels were 0.09 eV from measured ones on average in eight semiconductors."}, "notes": ["Charges from +1 to −1 were calculated, in a supercell of 48 atoms whose images lie 10.7 Å apart. There, at one mean-value k-point, away from Γ, VASP relaxed ten defect structures with PBEsol, and then, with r²SCAN, the best at each charge that the defect held. A relaxation stops, often at its first step in the second functional, once it is predicted to gain under 4 meV more in the first or 8 meV in the second, and that gain is counted. One that runs out of steps may have up to 50 meV left. The size correction (after Kumagai and Oba) uses a static permittivity of 12.5.", "Only its likeliest places were calculated, so a lower one may have been missed. Only the nearest neighbours are listed, so longer bonds may be left out.", "The remaining notes are on the crystal's structure and ground state.", "The gap in r²SCAN is typically 20 to 30% too narrow, by our tests."], "values": {"host_band_gap_eV": 1.55, "stable_charges": [1, -1], "transition_levels": [{"charges": "+1/-1", "above_valence_band_eV": 1.0, "below_conduction_band_eV": 0.55}]}, "structure": {"cell": {"a": 5.769, "c": 11.111}, "sites": [["Mg", "2a", 0, 0, 0], ["Ga", "4d", 0, 0.5, 0.25], ["Si", "2b", 0, 0, 0.5], ["As", "8i", 0.2341, 0.2341, 0.3751]], "relaxed_in": "r²SCAN", "starting_structure": "a calculated one from the Alexandria database"}, "ground_state": {"method": "r²SCAN", "program": "our DFT code", "energy_above_hull_meV_per_atom": 14, "magnetic_order": "none"}, "notes_on_the_results": {"notes": ["VASP then ran HSE06 on three of the defect's structures and on the perfect cell, with the atoms held. Those are the states that were stable in r²SCAN or might become so, and the hybrid hasn't tested any other charge. The valence-band top is the perfect cell's highest level, moved by r²SCAN's step from its k-point to the true top, and the gap of 1.6 eV is HSE06's by our DFT code.", "As the Fermi level rises through the gap, the defect's charge goes from +1 to −1. (+1/−1) lies 1.00 eV above the valence-band top and 0.55 eV below the conduction-band bottom. It takes more than one electron at once (negative U), and there the charge 0 lies 0.54 eV higher by a hydrogen-like estimate.", "Counting from the valence-band top, the study from r²SCAN's energies, in the same gap, has (+1/−1) at 0.88 eV.", "At a charge of +1, it has 1 As at 1.52 Å. At a charge of −1, it has 1 Si at 1.55 Å."]}, "run_times": {"this_property": ["Our DFT code, r²SCAN single point (8 atoms, 75 k-points): 7 s on 4 vCPUs (AMD EPYC).", "Our DFT code, HSE06 single point with band energies (8 atoms, 75 k-points, bands at 2 k-points): 46 s on 16 vCPUs (AMD EPYC).", "Our DFT code, r²SCAN single point with band energies (8 atoms, 5×5×5 k-mesh, bands at 4 k-points): 8 s on 4 vCPUs (AMD EPYC).", "Our DFT code, r²SCAN DFPT Γ-point phonons, permittivity and Born charges with their ground state (8 atoms, 147 k-points, 8×8×8 k-mesh for the density and further k-points of its own for the field's response): 46 s on 16 vCPUs (AMD EPYC).", "pydefect, finite-size charge corrections, 12 runs: 2 s each on 4 vCPUs (AMD EPYC), summing to 24 s.", "Its runs, timed or not, include those on the perfect crystal, and the semilocal search for the defect's structures."]}}